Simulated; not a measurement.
{"title": "Sc dissolved in Nb₄N₃", "series": ["Guests in Nb₄N₃, on the Nb site", "Sc in conducting nitrides, on a metal's site"], "method": "Plane-wave PAW DFT in our DFT code, in a neutral periodic cell of the ideal crystal, of fixed size, at 0 K, with no zero-point energy or spin–orbit coupling. The learned potential PET-OMat-S 1.0 proposed starting structures, and gives none of the values. r²SCAN relaxed them with quicker settings: a 2×2×2 k-mesh, a smearing of 0.2 eV, coarser grids, larger cores for a host's late metals, and plane waves that fade out around 390 eV. r²SCAN's energies are single points at those structures, on a 6×6×6 mesh (interpolated from a coarser one) with that cutoff at 510 eV and a search for lower electronic and magnetic states, and are extrapolated from a smearing of 0.1 eV to none. PBEsol, RPBE and optB86b-vdW gave single points on the coarse mesh, with spin only where r²SCAN has moments and with those structures stretched to each one's own lattice, and take r²SCAN's correction for the mesh.", "definitions": "A solution energy is that of putting one guest atom in the crystal, and is positive where that costs energy. The guest comes from hexagonal close-packed Sc. A removed host atom goes to a reservoir at either of two limits. Each is where the host meets that pure element (body-centred cubic Nb; N₂ gas) or, if that comes first, where the other element's vacancies cost nothing. Each method has its own limits, which are named as in r²SCAN. These are outer bounds, which ignore antisites, the host's other compounds and any that the guest would form. A relaxation volume is by how much the defect would swell the crystal at a fixed shape (which the bulk modulus also assumes), from the cell's pressure. The strain energy is roughly what that swelling would take off the solution energy, and hasn't been taken off. A route's highest saddle includes the making of any vacancy, and so is its activation energy in equilibrium, along its easiest direction. Routes and sites that aren't listed aren't compared, and may be lower.", "known_errors": "These solution energies haven't been checked against measurements. In compounds, activation energies were on average 51% off the measured ones, and 9 of 10 were too high. That misses our mark for the values. In tests, a final mesh 1.6 times as dense moved 9 solution energies by 0.03 eV on average (0.9% of their size, and 0.06 eV at most). Cells of twice the size moved 15 solution energies by 0.05 eV on average (1.4% of their size, and 0.19 eV at most). VASP in our DFT code's place moved 9 solution energies by 0.01 eV on average (0.3% of their size, and 0.03 eV at most).", "host": {"name": "Nb₄N₃", "structure": "Nb₄N₃ type, which is rock salt with ordered vacancies on a quarter of the nitrogen sites", "space_group": "I4/mmm (139)", "r²SCAN lattice constants, Å": [4.396, 4.396, 8.615], "r²SCAN bulk modulus, GPa": 299, "supercell": "112 sites, at least 12.31 Å from their images", "formation energy, eV per atom": {"r²SCAN": -1.13, "PBEsol": -1.17, "RPBE": -0.84, "optB86b-vdW": -1.16}, "r²SCAN mean Bader charges, e": {"Nb": 1.36, "N": -1.82}, "r²SCAN chemical potentials, in eV from the pure elements'": {"Nb-rich (where N vacancies cost nothing)": {"Nb": -0.1, "N": -2.51}, "N-rich (where Nb vacancies cost nothing)": {"Nb": -1.73, "N": -0.34}}}, "sites": {"on the Nb site": {"solution energy, eV": {"against pure Nb": {"r²SCAN": -1.72, "PBEsol": -1.52, "RPBE": -1.51, "optB86b-vdW": -1.61}, "Nb-rich (where N vacancies cost nothing)": {"r²SCAN": -1.82, "PBEsol": -1.53, "RPBE": -1.59, "optB86b-vdW": -1.63}, "N-rich (where Nb vacancies cost nothing)": {"r²SCAN": -3.45, "PBEsol": -3.57, "RPBE": -2.96, "optB86b-vdW": -3.64}}, "agreement": "r²SCAN, PBEsol, RPBE and optB86b-vdW put its value against pure Nb from -1.72 to -1.51 eV, a spread of 12% of r²SCAN's value.", "in r²SCAN": {"guest's nearest atoms' distances, Å": {"N": [2.16, 2.19, 2.19, 2.19, 2.19]}, "guest's Bader charge, e": 1.69, "guest's Bader volume, Å³": 8.9, "guest's moment, μB": 0.0, "relaxation volume, Å³": 1.2, "those distances in the perfect crystal, Å": {"N": [2.2, 2.2, 2.2, 2.2, 2.23]}, "guest's distance from the site, Å": 0.08, "largest move of a host atom, Å": 0.05, "strain energy of the fixed cell, eV": 0.0, "atoms around the guest (x y z from it, Å)": "N 0.00 0.00 2.16; N 2.19 0.00 -0.01; N 0.00 -2.19 -0.01; N 0.00 2.19 -0.01; N -2.19 0.00 -0.01; Nb 0.00 2.21 2.15; Nb -2.21 0.00 2.15; Nb 2.21 0.00 2.15; Nb 0.00 -2.21 2.15; Nb -2.20 2.20 0.07; Nb 2.20 -2.20 0.07; Nb 2.20 2.20 0.07; Nb -2.20 -2.20 0.07; Nb 0.00 2.24 -2.18; Nb 2.24 0.00 -2.18; Nb 0.00 -2.24 -2.18; Nb -2.24 0.00 -2.18", "each Wyckoff site's energy over the lowest, with the quicker settings, eV": [["4c", 0.98], ["4e", 0.0]]}}}, "compared": {"Nb-rich (where N vacancies cost nothing)": {"each route's highest saddle over the guest on its lowest site, eV": {"by Nb vacancies": {"r²SCAN": 5.31, "PBEsol": 5.9, "RPBE": 4.72, "optB86b-vdW": 5.7}}}, "N-rich (where Nb vacancies cost nothing)": {"each route's highest saddle over the guest on its lowest site, or in a pair with a vacancy where that lies lower, eV": {"by Nb vacancies": {"r²SCAN": 3.77, "PBEsol": 3.87, "RPBE": 3.42, "optB86b-vdW": 3.72}}, "such a pair's depth under the lowest site, with its vacancy paid for and with no clusters, eV": {"on Nb sites": {"r²SCAN": 0.09, "PBEsol": -0.1, "RPBE": 0.07, "optB86b-vdW": 0.02}}}}, "run_times": ["r²SCAN relaxation of the perfect supercell, in our DFT code (112 atoms): 61 s on 16 vCPUs (AMD EPYC).", "r²SCAN single points at the full cutoff, on the fine mesh with a search for lower electronic states, and on the coarse mesh, in our DFT code (112 atoms): 877 s on 16 vCPUs (AMD EPYC).", "single points in PBEsol, RPBE, optB86b-vdW, in our DFT code (112 atoms): 143 s on 8 vCPUs (AMD EPYC).", "relaxations of a reference crystal or molecule in each functional, in our DFT code, 8 runs (1 to 7 atoms): 7 to 106 s each on 8 vCPUs (AMD EPYC).", "a search for single sites' forms with the learned potential PET-OMat-S 1.0, which only proposes structures (112 atoms): 73 s on 4 vCPUs (AMD EPYC).", "r²SCAN relaxations of one site, in our DFT code (112 atoms): 229 s on 8 vCPUs (AMD EPYC 9755).", "r²SCAN single points at the full cutoff, on the fine mesh with a search for lower electronic states, and on the coarse mesh, in our DFT code (112 atoms): 41 s on one H100.", "single points in PBEsol, RPBE, optB86b-vdW, in our DFT code (112 atoms): 12 s on one H100."]}